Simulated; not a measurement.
{"series": "Capture at the levels of P_Si–P_Si in α-quartz SiO₂", "what_changes": "the charge", "about": "These values are gathered from the members' own records, and the series may have further members that aren't given here. A pair of members is compared in the methods that have both. The methods disagree on it if two put it in opposite orders, each by more than any stated margin, and it's otherwise too close to tell if one is within that margin. Signs are counted likewise. A percentage is null where the mean size is within the margin. Agreement between methods doesn't show that they're right.", "quantities": [{"quantity": "the level above the valence band, in eV", "methods_and_checks": ["DFT, in supercells of 120 to 224 sites, with the screened hybrid HSE06, r²SCAN with 1/ε∞ of exact exchange (DD-r²SCAN), the middle-range hybrid HISS and plain r²SCAN. Each has its own band edges and its own curves, along the line between the two charges' minima. A small v is a vacancy. HSE06's levels passed their lab check, missing 55 measured ones, mostly in Si, Ge and GaN, by 0.13 eV on average (10% of the gap), while HISS's and r²SCAN's failed it. HSE06's differences within a host missed by 0.14 eV, nearly their own mean size, its only three in oxides were about 0.4 eV too shallow, and no gate oxide or silicon nitride was checked."], "members": [{"member": "(+2/+1)", "note": "+1 is never the stable charge. Its own record has further notes.", "HSE06": 4.76, "DD-r²SCAN": 6.52, "HISS": 5.61, "r²SCAN": 3.74}, {"member": "(+1/0)", "note": "+1 is never the stable charge. Its own record has further notes."}]}, {"quantity": "the mean of the two charges' relaxation energies, in eV", "methods_and_checks": ["DFT, in supercells of 120 to 224 sites, with the screened hybrid HSE06, r²SCAN with 1/ε∞ of exact exchange (DD-r²SCAN), the middle-range hybrid HISS and plain r²SCAN. Each has its own band edges and its own curves, along the line between the two charges' minima. A small v is a vacancy. These missed their lab check: 20 in HSE06, mostly in GaN, were too large by 0.17 eV on average (53% of their mean), as an offset and not a factor, though changes within a host were good to 28%."], "members": [{"member": "(+2/+1)", "note": "+1 is never the stable charge. Its own record has further notes. HSE06's, DD-r²SCAN's, HISS's and r²SCAN's rest on an extended curve.", "DD-r²SCAN": 4.23}, {"member": "(+1/0)", "note": "+1 is never the stable charge. Its own record has further notes."}]}, {"quantity": "the classical barrier to capturing an electron, in eV, where the level is in the gap and the curves give one under 2.5", "methods_and_checks": ["DFT, in supercells of 120 to 224 sites, with the screened hybrid HSE06, r²SCAN with 1/ε∞ of exact exchange (DD-r²SCAN), the middle-range hybrid HISS and plain r²SCAN. Each has its own band edges and its own curves, along the line between the two charges' minima. A small v is a vacancy. These missed their lab check: half of 16 in HSE06 were 0.12 to 2.3 eV where the measured activation energy is under 0.09, so a high one doesn't show that the real capture is slow."], "members": [{"member": "(+2/+1)", "note": "+1 is never the stable charge. Its own record has further notes. HSE06's, DD-r²SCAN's, HISS's and r²SCAN's rest on an extended curve.", "HSE06": 0.02, "DD-r²SCAN": 0.0, "HISS": 0.05, "r²SCAN": 0.08}, {"member": "(+1/0)", "note": "+1 is never the stable charge. Its own record has further notes. HSE06's and r²SCAN's rest on an extended curve."}]}, {"quantity": "the classical barrier to capturing a hole, in eV, where the level is in the gap and the curves give one under 2.5", "methods_and_checks": ["DFT, in supercells of 120 to 224 sites, with the screened hybrid HSE06, r²SCAN with 1/ε∞ of exact exchange (DD-r²SCAN), the middle-range hybrid HISS and plain r²SCAN. Each has its own band edges and its own curves, along the line between the two charges' minima. A small v is a vacancy. These missed their lab check: half of 16 in HSE06 were 0.12 to 2.3 eV where the measured activation energy is under 0.09, so a high one doesn't show that the real capture is slow."], "members": [{"member": "(+2/+1)", "note": "+1 is never the stable charge. Its own record has further notes.", "r²SCAN": 0.0}, {"member": "(+1/0)", "note": "+1 is never the stable charge. Its own record has further notes."}]}]}